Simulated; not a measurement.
{"formula": "Sr2Ca6La", "space_group": "P-6m2", "property": "Bader charges", "method": {"name": "r²SCAN, with Bader's analysis of the density", "program": "our DFT code", "known_error": "In our tests on over 100 crystals, our DFT code's and VASP's mean charges of an element differed by 0.01 e in the median, and by about 0.3 e at most, in perchlorates, where our DFT code's match a calculation with all the electrons."}, "notes": ["A Bader charge is not an oxidation state: in a salt it's usually smaller, and in an alloy it also counts how the atoms share the space.", "Our own script averages the atoms' charges, and gives any maximum of the density on a bond between two like atoms of a non-metal or metalloid to those atoms.", "Electrons between the atoms, as in an electride, count as an atom's unless the density has a maximum there.", "The remaining notes are on the crystal's structure and ground state.", "r²SCAN can give a metal moments that are too large, or that the real one lacks, and can choose the wrong order."], "caution": "Some of these results are doubtful; see the notes after them.", "structure": {"cell": {"a": 3.981, "c": 30.014}, "sites": [["Sr", "2g", 0, 0, 0.326], ["Ca", "2g", 0, 0, 0.1049], ["Ca", "2h", "1/3", "2/3", 0.2123], ["Ca", "2h", "1/3", "2/3", 0.4381], ["La", "1c", "1/3", "2/3", 0]], "relaxed_in": "r²SCAN", "starting_structure": "a calculated one from the Alexandria database"}, "values": {"mean_charges_e": {"Sr": null, "Ca": null, "La": -1.09}, "mean_basin_volumes_Å3": {"Sr": 39.7, "Ca": 39.4, "La": 65.3}, "electrons_outside_the_atoms_per_formula_unit": null}, "ground_state": {"method": "r²SCAN", "program": "our DFT code", "energy_above_hull_meV_per_atom": 54, "magnetic_order": "antiferromagnetic"}, "notes_on_the_results": {"notes": ["The density has maxima away from the nuclei, whose 1.58 electrons per formula unit belong to no atom.", "Some are so faint that a small change of the density could remove them. Sr has +0.43 e with them and about +0.15 without and Ca has +0.30 e with them and about +0.13 without, so these charges are not settled.", "The basins leave out 7% of the cell, where the density is under 0.001 electrons per bohr³ or belongs to no atom.", "The remaining notes are on the crystal's structure and ground state.", "In its magnetic order, a distortion shifts atoms by up to 0.08 Å, which is averaged out in the structure that is given."]}, "run_times": {"this_property": ["Our DFT code, r²SCAN single point with Bader charges, with its SCF unconverged (36 atoms, 147 k-points, spin-polarised): 17 min on 16 vCPUs (AMD EPYC).", "Our DFT code, r²SCAN single point with Bader charges (36 atoms, 147 k-points, spin-polarised): 95 min on 32 vCPUs (AMD EPYC).", "Together these used 55 vCPU-hours."]}}